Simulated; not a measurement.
{"formula": "Ba3Sr2InAl5", "space_group": "P-6m2", "property": "electric field gradients and quadrupole couplings", "method": {"name": "r²SCAN", "program": "dft", "known_error": "In our tests on 74 crystals, none a known magnet or with a U, 83 quadrupole couplings lay typically 10% from the measured ones, but small ones can be far off, and in four salts with nearly degenerate d orbitals Fe's Mössbauer splittings were mostly 1.6 to 3 times too large."}, "notes": ["The gradients are for atoms at rest. Vzz is the tensor's principal value of largest size. A coupling is the size of eQVzz/h, for the isotope's tabulated quadrupole moment Q (Stone, IAEA, INDC(NDS)-0833, 2021). A site's number counts its element's sites in the structure's order.", "Spin–orbit coupling is left out, which can move the gradients at and beside In. In our tests it moved some heavy elements' by next to nothing, and Bi's in Bi₂Se₃ by over half.", "The gradients are those of the magnetic state, whose order, uneven filling of the orbitals or slight distortion can give a site a gradient or an asymmetry that the structure's symmetry forbids. Where it makes a site's atoms differ, the largest is given. An NQR line leaves out the hyperfine field of that order, which would split it."], "caution": "Some of these results are doubtful; see the notes after them.", "structure": {"cell": {"a": 5.958, "c": 11.273}, "sites": [["Ba", "1a", 0, 0, 0], ["Ba", "2h", "1/3", "2/3", 0.2034], ["Sr", "2i", "2/3", "1/3", 0.3352], ["In", "1e", "2/3", "1/3", 0], ["Al", "2g", 0, 0, 0.3193], ["Al", "3k", 0.174, 0.826, 0.5]], "relaxed_in": "r²SCAN", "starting_structure": "a calculated one from the Open Quantum Materials Database"}, "values": {"sites": {"Ba1": {"Vzz_1e21_V_per_m2": -6.87, "asymmetry": 0.0, "isotope": "137Ba", "quadrupole_coupling_size_MHz": 39.2, "highest_NQR_line_MHz": 19.6}, "Ba2": {"Vzz_1e21_V_per_m2": -4.32, "asymmetry": 0.0, "isotope": "137Ba", "quadrupole_coupling_size_MHz": 24.6, "highest_NQR_line_MHz": 12.3}, "Sr": {"Vzz_1e21_V_per_m2": 1.51, "asymmetry": 0.0, "isotope": "87Sr", "quadrupole_coupling_size_MHz": 11.1, "highest_NQR_line_MHz": 1.85}, "In": {"Vzz_1e21_V_per_m2": null}, "Al1": {"Vzz_1e21_V_per_m2": -0.75, "asymmetry": 0.0, "Vzz_axis": "along c", "isotope": "27Al", "quadrupole_coupling_size_MHz": 2.66, "highest_NQR_line_MHz": 0.799}, "Al2": {"Vzz_1e21_V_per_m2": -1.16, "asymmetry": 0.32, "Vzz_axis": "along c", "isotope": "27Al", "quadrupole_coupling_size_MHz": 4.12, "highest_NQR_line_MHz": 1.21}}}, "ground_state": {"method": "r²SCAN", "program": "dft", "energy_above_hull_meV_per_atom": 8, "magnetic_order": "ferromagnetic"}, "notes_on_the_results": {"notes": ["In 10²¹ V/m², Vzz comes out as −0.88 (asymmetry 0.00) at In. That isn't given as a value, since it changes much with the k-points.", "At Al1, a coarser mesh of k-points changes the gradient by 6%.", "By Löwdin's projections, Al1's p orbital along the axis of Vzz holds 0.78 electrons, and the two across it 0.74 each on average; Al2's p orbital along the axis of Vzz holds 0.77 electrons, and the two across it 0.71 each on average. These counts move charge from anions to cations, so they compare only between sites with like neighbours, and to about 0.03 electron. In our tests an imbalance of under 0.2 electron followed the gradient poorly.", "At Ba1, Ba2 and Sr, a coarser mesh of k-points may change the gradient by up to a quarter, or by 0.04 × 10²¹ V/m² where it is small.", "The remaining notes are on the crystal's structure and ground state.", "DFT often gives a metal weak moments that the real one lacks, so this one's may not be real."]}, "run_times": {"this_property": ["r²SCAN single point with electric field gradients, 2 runs (11 atoms, spin-polarised): 38 s (405 k-points) and 47 s (726 k-points) on 16 vCPUs (AMD EPYC).", "r²SCAN single point (11 atoms, 486 k-points, spin-polarised): 53 s on 16 vCPUs (AMD EPYC).", "Together these used 37 vCPU-minutes."]}}